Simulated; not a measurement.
{"formula": "UFeAs", "space_group": "C2/m", "property": "magnetic ground state among collinear orders", "method": {"name": "r²SCAN", "program": "dft", "known_error": "On compounds of Ce, Yb and the actinides in our tests, it told rightly whether a magnet has a net moment or is an antiferromagnet in 29 of 41, and gave moments to 30 of 43 that have no magnetic order. Its competing phases and elements may have used any of our builds. Put on one zero, their energies agreed within 0.13 meV per atom in nine of ten, but about one magnetic run in fifty ended in another state."}, "notes": ["The moments are spins alone, and a site's is that within a sphere whose radius is about 0.4 of its atom's shortest bond.", "A label such as U1 counts that element's sites, in the structure's order.", "The values with spin–orbit coupling rest on a further run, with no atom moved and the spins started along c. All the others leave it out. A small change in an actinide's spin doesn't show that the coupling matters little.", "r²SCAN puts the magnetic metals Cr, Fe and Co too low in energy beside many of their compounds, so one that has been made can seem unstable, most of all where that element is among its competing phases.", "A partly filled 5f shell has several states in r²SCAN, and a calculation can end in one that is up to 0.1 eV per atom above the lowest, with another gap and another ranking of the magnetic orders. In our tests, r²SCAN's volumes for metals with moments on uranium ran from 4% too small to 7% too large.", "The moments on uranium are the spins alone, without the orbital moment, which opposes the spin and is usually as large or larger. The real moments on uranium, and their order, may be quite different, and in many such metals they vanish.", "Plain r²SCAN's moments in the antiferromagnetic metals that we tested were about right where the measured ones are large, but 1 to 2 μB too high where those are about 2 μB or less. Plain r²SCAN also gives moments, small or large, to many metals that have no magnetic order.", "DFT can miss strong correlation in the 5f bands of uranium, so the real states at the Fermi level may be quite different."], "caution": "Some of these results are doubtful; see the notes after them.", "structure": {"cell": {"a": 6.462, "b": 4.392, "c": 7.826, "beta": 97.65}, "sites": [["U", "2a", 0, 0, 0], ["U", "2c", 0, 0, 0.5], ["Fe", "4i", 0.2437, 0, 0.1983], ["As", "4i", 0.3802, 0, 0.7334]], "relaxed_in": "r²SCAN", "starting_structure": "a calculated one from the Alexandria database"}, "values": {"magnetic_order": "antiferromagnetic", "kind_of_order_is_decided_in_this_method": true, "net_moment_μB_per_formula_unit": 0.0, "site_moments_μB": {"U1": [0.19, -0.19], "U2": [2.28, -2.28], "Fe": [0.36, -0.36]}, "with_spin_orbit": {"sizes_of_spin_moments_μB": {"U": {"from": 0.18, "to": 2.13}, "Fe": 0.34}}, "without_it_on_the_same_k_points": {"sizes_of_spin_moments_μB": {"U": {"from": 0.19, "to": 2.28}, "Fe": 0.36}}, "list_of_orders": [{"order": "the ground state's order (spins opposed in half of the U2–U2 pairs at 3.91 Å and none at 7.80 Å)", "energy_meV_per_magnetic_atom": -5.6}, {"order": "spins opposed in half of the U2–U2 pairs at 3.91 Å and all at 7.80 Å", "energy_meV_per_magnetic_atom": -0.2}, {"order": "parallel spins on U2 with Fe opposed", "energy_meV_per_magnetic_atom": 0}, {"order": "spins opposed in none of the U2–U2 pairs at 3.91 Å and all at 7.80 Å", "energy_meV_per_magnetic_atom": 8.0}, {"order": "spins opposed in all of the U2–U2 pairs at 3.91 Å and none at 7.80 Å", "energy_meV_per_magnetic_atom": 78}]}, "ground_state": {"method": "r²SCAN", "program": "dft", "energy_above_hull_meV_per_atom": 201}, "notes_on_the_results": {"notes": ["By their coarse meshes of k-points, the list's energies can be several meV off.", "Spins are opposed in half of the U2–U2 pairs at 3.91 Å and in all at 4.39 Å. The spins form alternating (110) layers, 3.6 Å apart.", "This is the lowest state found from 19 collinear starts. The list's distances and energies, per magnetic atom, are from rougher runs with fewer k-points, on the structure relaxed from parallel spins. With the two compared states relaxed and with the full k-points, this state lies 7.2 meV per magnetic atom below the state whose large U spins are parallel. The list leaves out further states, from +87 up. The atoms that count as magnetic here are half of the U.", "In its magnetic order, a distortion strains the crystal by up to 0.3% and shifts atoms by up to 0.01 Å, which is averaged out in the structure that is given.", "The ground state's bands, in r²SCAN, touch or overlap only slightly, and that functional can close a real gap.", "Spin–orbit coupling takes the ground state's density of states at the Fermi level from 0.07 to 0.21 per eV per atom."]}}